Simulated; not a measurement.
{"step": "CH3CH* → CH3* + CH*", "face": "C54-TiSi₂(131)", "about": "Part of a network of reactions for the thermal atomic layer deposition of TiSi2 on itself. The slab was cut from the crystal at rev-vdW-DF2's lattice (a = 4.805, b = 8.267, c = 8.541 Å), and is 7.5 Å thick, with its lowest 50% of atoms held and Si and Ti outermost. In rev-vdW-DF2 its surface energy is 10% above that of the lowest face that was tried, (111), at chemical potentials midway between those of the film's equilibria with its two neighbouring solids. In rev-vdW-DF2's tests of this slab with Cl, CO and an adatom, a finer k-mesh than the energies' moved an energy of adsorption by up to 0.01 eV (0.8%), a wider cell (where the site was the same) by 0.008 eV (0.5%), and more held layers by 0.01 eV (0.7%), where the percentages are of those energies' mean size. By rev-vdW-DF2's static energies this ending would take up more Si even at the film's Si-poor limit, so a lone fragment here binds to a face that would probably be partly covered. The film is taken to be this form of the crystal, though it may grow in another, or be amorphous.", "method": "Plane-wave PAW DFT in our DFT code. rev-vdW-DF2 made the structures and vibrations, from starts that learned potentials proposed, and r²SCAN+rVV10, optB88-vdW and RPBE are single points on those structures. optB88-vdW is close kin to rev-vdW-DF2, so their agreement shows little, and RPBE has no dispersion, so it binds large fragments too weakly. A star marks what is adsorbed. Each fragment is alone in its cell on a clean face, where a film that grows is crowded and rough. Energies are electronic, with no zero-point energy unless they say so. The slab is Ti24Si48, with its lowest 36 atoms held, in a cell of 1.11 nm² by 25 Å, with a dipole correction. Its k-mesh is 2×2 shifted for structures and 3×3 shifted for energies, which are extrapolated from a Gaussian smearing of 0.2 eV. Each energy had a search for lower electronic states. rev-vdW-DF2's also tested for a magnet, and the other methods have spin only where it found one. Wavenumbers are with the slab held still, so by the reduced mass the stretch of a bond to one of its atoms is too low, by up to about half where that atom is much the lighter. Reactants and products are each at their lowest found, and apart, from runs that aren't among those timed here. Atoms count as bonded within 1.22 times the sum of their covalent radii plus 0.1 Å, and hollows of different stacking aren't told apart.", "search": "The learned potential PET-MAD began 18 scans and 40 guesses with the bonds half made, and refined the lowest, which it also tried at 24 other places. Another learned potential climbed from 32 copies of the lowest tops. DFT tried 4 of the lowest paths, and a lower one may exist. Moves between sites and conformers are taken to be faster than the step. One calculator jumped between all these structures, which is the likely cause of any warning on its trajectory's energy.", "known_errors": ["Against 15 barriers of small molecules on Ru, Rh, Ir and NiAl, derived from measurements (three are those of functionals that match molecular beams, one of them RPBE), the mean absolute error was 0.41 eV (46% of the mean size) in rev-vdW-DF2, 0.50 (55%) in r²SCAN+rVV10, 0.35 (39%) in optB88-vdW and 0.16 (18%) in RPBE. On average rev-vdW-DF2 put the 7 from the gas 0.56 eV (77%) too low, the 5 splittings on the surface 0.29 eV (31%) too low and the 3 recombinations 0.28 eV (22%) too high. In rev-vdW-DF2, 29 differences between them of over 0.2 eV (0.87 on average) were 58% off, and 86% had the right sign. So rev-vdW-DF2 missed our pass mark (0.2 eV and 25%, with differences under 50% off and 85% right in sign). RPBE met it. Trends between faces are barely tested. No measured case had a halogen, a precursor or a large ligand, or was on Mo or a silicide.", "A random 162 steps were searched again on PET-MAD alone, about three times as hard and from another seed. In rev-vdW-DF2 its top was over 0.1 eV lower (about 14% of a typical barrier) in 24, and that much higher in 11. Only 10 of the lower ones were converged saddles that lead to the products, and those were at most 0.5 eV lower.", "As a test of the program alone, VASP made r²SCAN+rVV10 single points on the same structures for 1099 steps of smaller fragments without spin. Its barriers differed from our DFT code's by a mean 0.004 eV (0.6% of their mean size), and by at most 0.03."], "outcome": "The top is a saddle that was converged on DFT's forces, with a negative curvature along its mode. DFT relaxations from its two sides gave the structures before and after it. Those could stop at 0.05 eV/Å, so either may be a shelf and no true minimum.", "top_above_the_reactants_eV": {"rev-vdW-DF2": 1.29, "r²SCAN+rVV10": 1.39, "optB88-vdW": 1.26, "RPBE": 1.28, "range": "0.13 eV, 10% of their mean size (0.13 eV without RPBE)"}, "reaction_energy_eV": {"rev-vdW-DF2": 0.15, "r²SCAN+rVV10": 0.0, "optB88-vdW": 0.04, "RPBE": 0.15, "range": "0.15 eV, of values near zero (0.15 eV without RPBE)", "signs": "too near zero to tell"}, "rates": {"about": "By transition-state theory, at kT/h over the highest in free energy of the top and the two sides, with no tunnelling, diffusion or count of equivalent paths. Where two fragments meet, a constant is per site, and is to be multiplied by both coverages. The adsorbate's atoms vibrate harmonically on a rigid slab, with imaginary modes and those under 50 cm⁻¹ raised to that, which understates the entropy of what is loosely bound.", "°C": [200, 300, 400], "forward": {"rev-vdW-DF2_zero_point_change_to_the_top_eV": -0.09, "rev-vdW-DF2_prefactor_over_the_top_at_300_°C_per_s": "1.2e+13", "log10_rate_constant_per_s": {"rev-vdW-DF2": [0.1, 2.5, 4.1], "r²SCAN+rVV10": [-0.9, 1.6, 3.4], "optB88-vdW": [0.5, 2.8, 4.4], "RPBE": [0.2, 2.5, 4.2], "range": [1.4, 1.2, 1.0], "range_without_RPBE": [1.4, 1.2, 1.0]}}, "backward": {"rev-vdW-DF2_zero_point_change_to_the_top_eV": -0.03, "rev-vdW-DF2_prefactor_over_the_top_at_300_°C_per_s": "8.6e+12", "log10_rate_constant_per_s": {"rev-vdW-DF2": [1.0, 3.1, 4.6], "r²SCAN+rVV10": [-1.6, 1.0, 2.8], "optB88-vdW": [0.2, 2.5, 4.1], "RPBE": [1.1, 3.2, 4.7], "range": [2.7, 2.2, 1.9], "range_without_RPBE": [2.6, 2.1, 1.8]}}}, "in_rev-vdW-DF2": {"apart": {"CH3CH*": "C to 1 Si and 2 Ti; H to 1 Ti (×2); C to 1 Ti", "CH3*": "C to 1 Si", "CH*": "C to 2 Si and 2 Ti"}, "along_the_path": {"before": {"eV_against_the_top_on_the_structures_mesh": -1.06, "parting_C1–C3_Å": 1.5, "bonded": "C to 1 Si and 1 Ti; C to 1 Ti; H to 1 Ti"}, "top": {"eV_against_the_top_on_the_structures_mesh": 0.0, "parting_C1–C3_Å": 2.16, "bonded": "C to 2 Si and 1 Ti; C to 1 Ti; H to 1 Ti"}, "after": {"eV_against_the_top_on_the_structures_mesh": -0.61, "parting_C1–C3_Å": 3.37, "bonded": "C to 3 Si and 1 Ti; C to 1 Ti"}}, "at_the_top": {"bonds_to_the_slab_Å": {"C1–Si(s)": [1.93, 2.02], "C1–Ti(s)": [2.23], "C3–Ti(s)": [2.16], "H4–Ti(s)": [2.1]}, "own_bonds_Å": {"C1–H2": 1.09, "C3–H4": 1.13, "C3–H5": 1.1, "C3–H6": 1.09}, "bader_charge_e": -1.51, "bader_charges_e": {"C1": -1.33, "H2": 0.05, "C3": -0.28, "H4": -0.02, "H5": 0.04, "H6": 0.04}, "work_function_eV": {"clean": 4.38, "with_it": 4.17}, "d_band_centre_of_the_bonded_atoms_when_clean_eV": 0.95, "largest_move_of_a_slab_atom_Å": 0.13, "wavenumbers_cm-1": "369i 123 193 222 369 453 508 640 731 843 967 1151 1313 1398 2635 3011 3039 3085", "structure_Å": "C1 0.00 0.00 0.87; H2 -0.43 -0.31 1.82; C3 1.67 0.55 2.13; H4 2.62 1.12 1.90; H5 1.91 -0.38 2.64; H6 1.03 1.21 2.74; Si(s) 0.41 -1.42 -0.50; Si(s) -0.67 1.58 -0.02; Ti(s) 1.99 0.49 0.00"}}, "run_times": ["a search for a fragment's poses with the learned potential PET-MAD (78 atoms): 235 s on 16 vCPUs (Intel Xeon).", "a search for a step's saddles with the learned potential PET-MAD (78 atoms): 898 s on 16 vCPUs (AMD EPYC).", "rev-vdW-DF2 search for a saddle and its ends in our DFT code, with the learned potential PET-MAD choosing the steps, 2 runs (78 atoms): 481 to 779 s each on 16 vCPUs (AMD EPYC).", "rev-vdW-DF2 relaxation of a slab in our DFT code (72 atoms): 31 s on 16 vCPUs (AMD EPYC).", "rev-vdW-DF2 single point on a slab in our DFT code, with a search for lower electronic states, 3 runs (72 to 78 atoms): 14 to 344 s each on 16 vCPUs (AMD EPYC).", "r²SCAN+rVV10 single point on a slab in our DFT code, with a search for lower electronic states, 2 runs (72 to 78 atoms): 88 to 104 s each on 16 vCPUs (AMD EPYC).", "optB88-vdW single point on a slab in our DFT code, with a search for lower electronic states, 2 runs (72 to 78 atoms): 31 to 62 s each on 16 vCPUs (AMD EPYC, Intel Xeon).", "RPBE single point on a slab in our DFT code, with a search for lower electronic states, 2 runs (72 to 78 atoms): 36 to 40 s each on 16 vCPUs (Intel Xeon).", "searches for saddles and their ends with a learned potential, and not DFT (78 atoms): 19 s on one shared H100.", "rev-vdW-DF2 force constants of an adsorbate by finite differences in our DFT code (78 atoms): 423 s on 16 vCPUs (AMD EPYC)."]}